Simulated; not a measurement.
{"fragment": "CoF2", "formula": "CoF2", "face": "CoSi₂(110)", "about": "Part of a network of reactions for the thermal atomic layer deposition of CoSi2 on itself. The slab was cut from the crystal at rev-vdW-DF2's lattice (a = 5.349 Å), and is 7.6 Å thick, with its lowest 60% of atoms held and Co and Si outermost. In rev-vdW-DF2 its surface energy is 16% above that of the lowest face that was tried, (111), at chemical potentials midway between those of the film's equilibria with its two neighbouring solids. In rev-vdW-DF2's tests of this slab with Cl, CO and an adatom, a finer k-mesh than the energies' moved an energy of adsorption by up to 0.03 eV (1.8%), a wider cell (where the site was the same) by 0.02 eV (1.3%), and more held layers by 0.03 eV (1.8%), where the percentages are of those energies' mean size.", "method": "Plane-wave PAW DFT. rev-vdW-DF2 made the structures and vibrations, from starts that learned potentials proposed, and r²SCAN+rVV10, optB88-vdW and RPBE are single points on those structures. optB88-vdW is close kin to rev-vdW-DF2, so their agreement shows little, and RPBE has no dispersion, so it binds large fragments too weakly. A star marks what is adsorbed. Each fragment is alone in its cell on a clean face, where a film that grows is crowded and rough. Energies are electronic, with no zero-point energy unless they say so. The slab is Co30Si60, with its lowest 54 atoms held, in a cell of 1.21 nm² by 22.5 Å, with a dipole correction. Its k-mesh is 2×2 shifted for structures and 3×3 shifted for energies, which are extrapolated from a Gaussian smearing of 0.2 eV. Each energy had a search for lower electronic states. rev-vdW-DF2's also tested for a magnet, and the other methods have spin only where it found one. Free molecules and solids were relaxed in rev-vdW-DF2 too, in cells and meshes of their own, and each method has one cutoff for them and the slab. Atoms count as bonded within 1.22 times the sum of their covalent radii plus 0.1 Å, and hollows of different stacking aren't told apart. Wavenumbers are with the slab held still, so by the reduced mass the stretch of a bond to one of its atoms is too low, by up to about half where that atom is much the lighter.", "search": "The learned potential PET-MAD relaxed 112 starts, which were made by docking it at random sites. It then tried 64 changes to the lowest. Another learned potential relaxed 144 more starts. DFT relaxed 6 of the proposed structures.", "known_errors": ["Against 9 binding energies of H, O and small molecules on Ru, Rh and Ir, derived from measurements, the mean absolute error was 0.33 eV (29% of the mean size) in rev-vdW-DF2, 0.49 (43%) in r²SCAN+rVV10, 0.33 (29%) in optB88-vdW and 0.29 (25%) in RPBE. In rev-vdW-DF2, all of them were too strong. RPBE's error is mostly that of NH₃ and two alkanes, which it binds too weakly or not at all. In rev-vdW-DF2, 7 differences between them of over 0.2 eV (0.61 on average) were 25% off, and 100% had the right sign. So rev-vdW-DF2 missed our pass mark (0.2 eV and 25%, with differences under 50% off and 85% right in sign). Trends between faces are barely tested. No measured case had a halogen, a precursor or a large ligand, or was on Mo or a compound.", "In all 26 whole reactions that were checked against tabulated enthalpies (of metal halides, carbonyls and RuO₄), all four methods put the way from the gaseous precursor to the film too far uphill, by a mean 1.6 to 1.9 eV a molecule (47% to 57% of the mean size). Their spread doesn't show this error, and how it's shared among the steps is unknown.", "A random 75 early fragments were searched again, about three times as hard and from another seed. In rev-vdW-DF2 that found a state over 0.1 eV lower (3% of a mean formation energy) in 6 of them, by at most 0.8 eV. The larger ones among them had had about 50 to 65 starts on PET-MAD, where later ones have 112."], "first_starts_that_became_something_else_on_PET-MAD": {"Co* + 2 F*": 31, "CoF* + F*": 25}, "adsorption_energy_eV": {"reaction": "CoF2(g) → CoF2*", "unpaired_electrons_in_the_gas": 3, "rev-vdW-DF2": -2.69, "r²SCAN+rVV10": -2.42, "optB88-vdW": -2.67, "RPBE": -1.76, "range": "0.93 eV, 39% of their mean size (0.27 eV without RPBE)", "signs": "agree"}, "formation_energy_eV": {"reaction": "Co(solid) + 2 HF(g) → CoF2* + H2(g)", "rev-vdW-DF2": -0.22, "r²SCAN+rVV10": -0.5, "optB88-vdW": -0.43, "RPBE": 0.12, "range": "0.62 eV, 195% of their mean size (0.28 eV without RPBE)", "signs": "differ, but only by RPBE's"}, "desorption": {"about": "Whole, by detailed balance with an ideal gas, assuming that every collision sticks with no barrier, on 15 sites a nm². It may react sooner. The adsorbate's atoms vibrate harmonically on a rigid slab, with imaginary modes and those under 50 cm⁻¹ raised to that, which understates the entropy of what is loosely bound.", "°C": [200, 300, 400], "rev-vdW-DF2_zero_point_change_on_adsorbing_eV": 0.03, "free_energy_of_adsorption_at_10_Pa_eV": {"rev-vdW-DF2": [-1.37, -1.11, -0.84], "r²SCAN+rVV10": [-1.11, -0.84, -0.58], "optB88-vdW": [-1.36, -1.09, -0.83], "RPBE": [-0.45, -0.18, 0.08]}, "log10_rate_constant_per_s": {"rev-vdW-DF2": [-10.7, -5.8, -2.5], "r²SCAN+rVV10": [-7.9, -3.5, -0.5], "optB88-vdW": [-10.5, -5.7, -2.4], "RPBE": [-0.8, 2.3, 4.5], "range": [9.9, 8.1, 7.0], "range_without_RPBE": [2.8, 2.3, 2.0]}}, "in_rev-vdW-DF2": {"bonded": "Co to 2 Co and 2 Si; F to 1 Co (×2)", "bonds_to_the_slab_Å": {"Co1–Si(s)": [2.21, 2.21], "Co1–Co(s)": [2.44, 2.44], "F2–Co(s)": [2.05], "F3–Co(s)": [2.05]}, "own_bonds_Å": {"Co1–F2": 1.86, "Co1–F3": 1.86}, "bader_charge_e": -0.92, "bader_charges_e": {"Co1": 0.38, "F2": -0.65, "F3": -0.65}, "work_function_eV": {"clean": 5.09, "with_it": 5.46}, "d_band_centre_of_the_bonded_atoms_when_clean_eV": -1.17, "moment_of_the_cell_μB": 0.81, "largest_move_of_a_slab_atom_Å": 0.14, "wavenumbers_cm-1": "104 108 136 190 211 223 240 419 526", "poses_and_their_eV_above_it_on_the_structures_mesh": [["Co to 2 Co and 2 Si; F to 1 Co (×2)", 0.0], ["Co to 2 Co and 4 Si; F to 1 Co (×2)", 0.28]], "structure_Å": "Co1 0.00 0.00 1.61; F2 -0.59 1.67 2.15; F3 0.59 -1.67 2.15; Co(s) 0.64 -1.82 0.11; Co(s) -0.64 1.82 0.11; Si(s) 1.40 0.50 -0.03; Si(s) -1.40 -0.50 -0.03"}, "doubts": ["Some of these results are doubtful; see the notes after them."], "notes_on_the_results": {"doubts": ["In DFT 2 of its 6 starts didn't stay whole, and the lowest of those became Co* + 2 F*, so this minimum may be a high and short-lived one, whose energy is no guide to how strongly the face binds it."]}, "run_times": ["a search for a fragment's poses with the learned potential PET-MAD (93 atoms): 616 s on 16 vCPUs (AMD EPYC).", "relaxations with a learned potential, and not DFT (93 atoms): 19 s on one shared H100.", "rev-vdW-DF2 relaxation of a slab, 7 runs (90 to 93 atoms): 25 to 1,460 s each on 16 vCPUs (AMD EPYC, Intel Xeon).", "rev-vdW-DF2 single point on a slab, with a search for lower electronic states, 3 runs (90 to 93 atoms): 28 to 823 s each on 16 vCPUs (AMD EPYC, Intel Xeon).", "r²SCAN+rVV10 single point on a slab, with a search for lower electronic states, 2 runs (90 to 93 atoms): 234 to 382 s each on 16 vCPUs (AMD EPYC, Intel Xeon).", "optB88-vdW single point on a slab, with a search for lower electronic states, 2 runs (90 to 93 atoms): 46 to 343 s each on 16 vCPUs (AMD EPYC, Intel Xeon).", "RPBE single point on a slab, with a search for lower electronic states, 2 runs (90 to 93 atoms): 50 to 320 s each on 16 vCPUs (AMD EPYC, Intel Xeon).", "rev-vdW-DF2 force constants of an adsorbate by finite differences in the DFT code (93 atoms): 360 s on 16 vCPUs (AMD EPYC)."]}